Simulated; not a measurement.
{"formula": "TaSi2", "space_group": "P6_222", "property": "phonon-limited electrical resistivity", "method": {"name": "Harmonic phonons and their coupling to the electrons by linear response in PBEsol, with spin–orbit coupling, and then the Boltzmann equation, whose result our own script scales to the converged plasma energy", "program": "dft", "known_error": "In our tests on 16 heavy metals it gave 0.6 to 1.3 times the measured resistivities, and typically 0.85 times."}, "notes": ["The mesh of phonons stands for a supercell 13 Å wide. The electrons' smearing of 0.4 eV, with which the phonons were calculated, can hide a weak charge-density wave.", "The resistivity that is given without an axis is the inverse of the conductivity's mean over directions, the mean free path is a mean too, and the plasma energy a root mean square.", "In our tests on 19 superconductors, which were without spin–orbit coupling, λ in PBEsol missed the value inferred from experiment by a factor of 1.4 on average.", "It's in PBEsol since the DFT code's linear response in r²SCAN doesn't take spin–orbit coupling."], "caution": "Some of these results are doubtful; see the notes after them.", "structure": {"cell": {"a": 4.78, "c": 6.555}, "sites": [["Ta", "3c", 0.5, 0, 0], ["Si", "6i", 0.1583, 0.3166, 0]], "relaxed_in": "r²SCAN", "starting_structure": "a calculated one from the Materials Project"}, "values": {"resistivity_300K_microohm_cm": 33, "resistivity_by_axis_300K_microohm_cm": {"a": 41, "c": 24}, "resistivity_rise_300K_percent_per_K": 0.4, "resistivity_77K_microohm_cm": 3.7, "resistivity_of_8nm_wire_along_best_of_three_axes_300K_microohm_cm": 36, "current_weighted_mean_free_path_300K_nm": 7.7, "drude_lifetime_300K_fs": 12, "electronic_thermal_conductivity_by_wiedemann_franz_300K_W_per_m_K": 22, "plasma_energy_eV": 3.5, "root_mean_square_fermi_speed_1e6_m_per_s": 0.43, "states_of_both_spins_at_fermi_level_per_eV_per_atom": 0.36, "electron_phonon_coupling_lambda": 0.4, "transport_electron_phonon_coupling": 0.38, "phonon_energy_below_which_half_of_the_transport_coupling_lies_meV": 20}, "measured": ["Measured: plasma energy 2.7 eV (optical).", "Measured: plasma energy 2.6 eV (optical).", "Measured: resistivity 46.1 μΩ cm (bulk cast sputtering target).", "Measured: resistivity 40.1 μΩ cm (CrSi2 type, single crystal, in the basal plane, 298 K).", "Measured: resistivity 20.2 μΩ cm (CrSi2 type, single crystal, along c, 298 K).", "Measured: resistivity 46 μΩ cm.", "Measured: resistivity 38 μΩ cm (CrSi2 type)."], "ground_state": {"method": "r²SCAN", "program": "dft", "energy_above_hull_meV_per_atom": 0, "magnetic_order": "none"}, "notes_on_the_results": {"notes": ["The values aren't for the structure given, but for the one to which it relaxes again in PBEsol without spin–orbit coupling, where its volume is 0.8% smaller.", "In μΩ cm, the resistivity is 1207 times the transport coupling, λ_tr, over the square of the plasma energy in eV, times 0.90 for how fully 300 K excites the phonons, and times 0.97 for the rest: the current favours the states that scatter least, and the bands change within kT of the Fermi level. The rise with temperature and the value at 77 K are by Ziman's formula, which at 77 K lay 10 to 80% above the full Boltzmann equation in our tests.", "The wire is a square one along c, the best of three directions at right angles, whose walls scatter every electron diffusely.", "The mean free path isn't scaled to the converged plasma energy, and its convergence with the mesh for the Fermi surface wasn't checked. With an eighth of the points on the mesh for the Fermi surface, the resistivity comes out 2% higher, and changes by up to 3% along single directions, and the wire's differs by 10%. The full mesh's density of states is within 3% of the converged one. The phonons' own mesh wasn't refined. The phonons were calculated directly at only some of the wavevectors that would double the primitive cell, so an instability there could be missed. They are only interpolated at q = (0.5, 0, 0) and q = (0.5, 0, 0.5) in the reciprocal axes of the cell that is given."]}, "run_times": {"this_property": ["PBEsol single point, 2 runs (9 atoms): 2 s (100 k-points) and 8 s (968 k-points) on 4 vCPUs (AMD EPYC).", "PBEsol relaxation (9 atoms, 384 k-points, 5 steps): 17 s on 4 vCPUs (AMD EPYC).", "PBEsol+SOC DFPT electron–phonon coupling with its ground state, Boltzmann resistivity and Eliashberg equations (9 atoms, 486 k-points, 18-point q-mesh, 9,216-point fine k- and q-mesh): 2.7 h on 60 vCPUs (Intel Xeon).", "Together these used 165 vCPU-hours."]}}